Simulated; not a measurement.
{"material": "amorphous Hf₅₇Si₂₄Zr₁₃Al₆ oxide", "family": "amorphous high-κ oxides", "design": {"base": "Hf", "second": "Si", "second_percent": 24, "third": "Zr", "third_percent": 13, "fourth": "Al", "fourth_percent": 6, "nitrogen": 0}, "nominal_atomic_percent": {"Al": 2.02, "Hf": 19.19, "O": 66.33, "Si": 8.08, "Zr": 4.38}, "method": "One cell of this glass, which learned potentials quenched from the melt and DFT then relaxed. One cell's values scatter about the glass's. Springs kept the hot anions from pairing. So fast a quench leaves more disorder than a real glass has, and the composition may really crystallise or unmix. VASP then calculated the cells in r²SCAN+rVV10 at one k-point, without spin. A cell counts as relaxed if no force is over 0.15 eV/Å. A learned potential proposes how the ions follow a strain or a field, and directions in which it slides are pinned. That can leave one cell's modulus a fifth too high. The moduli are Voigt's averages, an upper bound. Neighbours are counted within 1.32 times the cation's usual distance to its three nearest anions, and their means are over the cations. The mean bond length averages each kind of bond's median. The formation energy is from the elements' crystals and molecules, whose runs had their own cutoff and k-meshes, with no correction. The electrons' responses are plain r²SCAN's. The spectrum is of independent electrons on a finer mesh, with the empty bands raised by HSE06's shift. Tauc's line is fitted where α is 30,000 to 200,000 per cm, and no gap is given where it ends well below the cells' lowest transitions. The index is at 633 nm, from ε∞ in a finite field, with that spectrum's dispersion.", "check_against_measurements": {"summary": "Against measurements on dense films and bulk glasses of oxides and oxynitrides, this method's mean error, and its root-mean-square error in a change, were: density 1% low and 5% (45 cases); Young's modulus 18% low and 21% (29 cases); index 1% high and 3% (34 cases); dielectric constant κ 3% low and 37% (76 cases); Tauc gap 13% low and 23% (31 cases, and 1 with no value). Over amorphous materials of all sorts, they were 1% high and 2% for 50 bond lengths, and 1% high and 13% for 53 coordination numbers. No formation energy or thermal conductivity was compared.", "properties": {"density": {"bar": "met", "least_change_taken_as_resolved": "12%"}, "Young's modulus": {"bar": "missed, with an error in a change of 21% (23% among films), against a bar of 11% and 64% for predicting no change", "least_change_taken_as_resolved": "26%"}, "refractive index": {"bar": "missed, with an error in a change of 4.1% among films, against a bar of 3.5% and 19% for predicting no change", "least_change_taken_as_resolved": "7%"}, "dielectric constant κ": {"bar": "missed, with an error in a change of 37% (45% among films), against a bar of 15% and 90% for predicting no change", "least_change_taken_as_resolved": "57%"}, "Tauc gap": {"bar": "missed, with an error in a change of 23%, against a bar of 9% and 39% for predicting no change", "least_change_taken_as_resolved": "26%"}, "mean bond length": {"bar": "missed, with an error in a change of 2.7% among films, against a bar of 2% and 22% for predicting no change", "least_change_taken_as_resolved": "4%"}, "mean coordination number": {"bar": "missed, with an error in a change of 13% (15% among films), against a bar of 10% and 69% for predicting no change", "least_change_taken_as_resolved": "17%"}}}, "atoms_in_the_cell": {"Al": 2, "Hf": 19, "O": 67, "Si": 8, "Zr": 5}, "density_g_per_cm3": 6.785, "youngs_modulus_gpa": 102.003, "mean_coordination": 5.647, "mean_bond_length_angstrom": 2.014, "formation_energy_ev_per_atom": -3.471, "bulk_modulus_gpa": 103.927, "shear_modulus_gpa": 38.163, "failures": [], "structure_from_the_learned_potential": {"cubic_cell_side_angstrom": 10.853, "positions_angstrom": {"Al": [[9.938, 2.042, 4.613], [7.392, 3.951, 8.971]], "Hf": [[2.277, 9.162, 9.852], [1.585, 4.138, 6.313], [7.812, 1.061, 8.102], [4.845, 10.317, 7.615], [8.056, 10.242, 1.498], [0.841, 6.217, 8.995], [4.167, 3.688, 8.835], [9.132, 9.439, 4.729], [9.877, 8.703, 7.756], [6.466, 2.551, 3.248], [1.91, 9.722, 5.835], [5.974, 4.872, 1.222], [3.233, 3.165, 1.188], [0.067, 4.957, 0.906], [8.003, 6.884, 10.193], [10.595, 8.124, 1.327], [5.562, 10.345, 4.243], [1.826, 6.715, 3.71], [4.469, 2.082, 5.927]], "O": [[3.551, 3.703, 6.849], [9.512, 0.437, 4.988], [6.997, 2.736, 1.274], [8.156, 5.139, 5.714], [9.81, 1.317, 8.219], [6.068, 3.358, 5.31], [1.564, 5.018, 4.658], [8.553, 10.08, 7.717], [5.472, 8.513, 7.015], [7.123, 4.622, 2.996], [10.508, 5.475, 7.144], [2.506, 7.773, 5.351], [5.07, 6.298, 5.858], [6.777, 6.814, 1.679], [4.97, 1.476, 4.049], [0.891, 9.657, 0.583], [5.939, 3.091, 8.486], [1.786, 4.31, 1.677], [2.962, 2.357, 10.122], [8.577, 7.422, 6.708], [9.419, 9.414, 2.736], [0.813, 8.403, 8.636], [9.233, 6.363, 0.924], [3.536, 6.696, 2.824], [1.355, 2.491, 8.087], [6.112, 0.882, 6.742], [9.625, 7.167, 9.078], [7.21, 9.584, 5.277], [7.011, 0.424, 3.027], [4.745, 5.676, 8.652], [6.148, 9.659, 0.866], [8.262, 7.442, 4.163], [2.116, 5.811, 7.374], [0.983, 0.324, 6.788], [2.624, 5.041, 9.916], [8.351, 2.822, 4.459], [3.725, 1.348, 7.928], [8.039, 2.971, 7.157], [1.737, 0.004, 4.081], [10.799, 4.695, 9.843], [8.887, 0.968, 0.791], [8.164, 2.558, 9.772], [8.842, 8.776, 0.313], [0.346, 2.212, 3.461], [4.008, 10.69, 5.691], [7.959, 5.471, 8.277], [4.782, 3.567, 2.451], [1.191, 8.527, 2.897], [4.134, 9.834, 2.885], [6.533, 8.112, 9.669], [3.092, 7.39, 9.232], [7.198, 4.984, 10.496], [10.77, 2.713, 6.082], [0.867, 6.895, 0.172], [5.682, 8.247, 3.872], [10.757, 8.872, 5.879], [2.544, 1.468, 2.233], [10.716, 6.325, 2.765], [2.565, 2.384, 4.97], [3.006, 9.247, 7.493], [4.73, 3.893, 10.823], [4.373, 9.75, 9.593], [6.503, 10.789, 9.242], [1.757, 0.164, 9.419], [4.645, 6.428, 0.441], [9.496, 3.552, 1.19], [3.274, 8.822, 0.821]], "Si": [[1.809, 1.629, 3.74], [3.825, 6.139, 9.941], [8.941, 5.836, 7.031], [7.62, 3.582, 5.743], [2.395, 1.483, 8.893], [0.17, 1.611, 7.291], [8.448, 2.508, 0.534], [5.916, 9.532, 10.116]], "Zr": [[3.736, 7.13, 7.026], [4.815, 7.958, 2.009], [8.44, 6.087, 2.824], [6.6, 7.52, 5.552], [2.256, 10.05, 2.114]]}}, "structure_relaxed_by_dft": {"cubic_cell_side_angstrom": 10.835, "positions_angstrom": {"Al": [[9.912, 2.041, 4.606], [7.392, 3.945, 8.94]], "Hf": [[2.274, 9.135, 9.832], [1.585, 4.12, 6.304], [7.777, 1.079, 8.094], [4.836, 10.29, 7.6], [8.048, 10.226, 1.501], [0.836, 6.203, 8.971], [4.165, 3.654, 8.823], [9.121, 9.412, 4.732], [9.859, 8.714, 7.76], [6.446, 2.55, 3.239], [1.911, 9.702, 5.826], [5.965, 4.861, 1.218], [3.223, 3.169, 1.187], [0.076, 4.953, 0.9], [7.986, 6.868, 10.181], [10.577, 8.114, 1.325], [5.557, 10.33, 4.229], [1.828, 6.697, 3.697], [4.463, 2.086, 5.919]], "O": [[3.55, 3.698, 6.837], [9.49, 0.437, 4.98], [6.986, 2.722, 1.27], [8.122, 5.162, 5.709], [9.78, 1.324, 8.205], [6.052, 3.357, 5.31], [1.523, 5.016, 4.654], [8.516, 10.076, 7.693], [5.461, 8.486, 7.006], [7.112, 4.608, 2.989], [10.487, 5.474, 7.128], [2.505, 7.759, 5.336], [5.06, 6.273, 5.829], [6.79, 6.801, 1.66], [4.959, 1.474, 4.048], [0.889, 9.636, 0.582], [5.941, 3.045, 8.49], [1.795, 4.326, 1.709], [2.944, 2.338, 10.12], [8.568, 7.442, 6.696], [9.408, 9.395, 2.734], [0.82, 8.376, 8.613], [9.239, 6.354, 0.905], [3.545, 6.667, 2.819], [1.353, 2.493, 8.072], [6.101, 0.877, 6.727], [9.606, 7.16, 9.057], [7.192, 9.565, 5.264], [6.996, 0.424, 3.011], [4.745, 5.642, 8.631], [6.136, 9.633, 0.879], [8.267, 7.43, 4.155], [2.115, 5.792, 7.357], [0.982, 0.334, 6.771], [2.622, 5.016, 9.901], [8.334, 2.829, 4.461], [3.715, 1.345, 7.922], [8.025, 3.007, 7.164], [1.731, 0.006, 4.078], [10.78, 4.677, 9.818], [8.896, 0.965, 0.798], [8.164, 2.561, 9.759], [8.822, 8.762, 0.307], [0.333, 2.205, 3.446], [4.006, 10.664, 5.684], [7.928, 5.488, 8.266], [4.775, 3.555, 2.444], [1.187, 8.509, 2.899], [4.125, 9.813, 2.884], [6.515, 8.099, 9.65], [3.104, 7.371, 9.207], [7.194, 4.962, 10.477], [10.741, 2.717, 6.067], [0.876, 6.883, 0.161], [5.682, 8.225, 3.855], [10.746, 8.861, 5.879], [2.548, 1.474, 2.233], [10.705, 6.315, 2.746], [2.55, 2.39, 4.964], [2.996, 9.235, 7.488], [4.721, 3.885, 10.806], [4.363, 9.739, 9.579], [6.497, 10.785, 9.249], [1.736, 0.15, 9.391], [4.651, 6.414, 0.434], [9.48, 3.558, 1.204], [3.268, 8.802, 0.815]], "Si": [[1.799, 1.629, 3.732], [3.826, 6.116, 9.92], [8.923, 5.855, 7.026], [7.601, 3.596, 5.736], [2.378, 1.47, 8.884], [0.159, 1.616, 7.278], [8.444, 2.504, 0.537], [5.905, 9.521, 10.109]], "Zr": [[3.729, 7.108, 7.013], [4.814, 7.939, 2.0], [8.438, 6.071, 2.814], [6.591, 7.5, 5.541], [2.252, 10.038, 2.109]]}}, "run_times": ["melt and quench on the learned potential PET-MAD-S 1.6 (with VASP's single points, to correct its pressure), 6 runs (98 to 101 atoms): 5,400 to 6,821 s each on 4 vCPUs (AMD EPYC).", "r²SCAN+rVV10 relaxation in VASP, 6 runs (98 to 101 atoms): 263 to 671 s each on 16 vCPUs (AMD EPYC, Intel Xeon).", "r²SCAN response to a field in VASP, 4 runs (98 to 101 atoms): 1,091 to 2,741 s each on 16 vCPUs (AMD EPYC, Intel Xeon).", "r²SCAN+rVV10 force constants in VASP, 4 runs (98 to 101 atoms): 597 to 718 s each on 16 vCPUs (AMD EPYC).", "r²SCAN+rVV10 elastic constants in VASP, 5 runs (98 to 101 atoms): 956 to 1,855 s each on 16 vCPUs (AMD EPYC).", "HSE06 levels in VASP, 4 runs (98 to 101 atoms): 223 to 368 s each on 16 vCPUs (AMD EPYC).", "r²SCAN optical spectrum in VASP, 4 runs (98 to 101 atoms): 512 to 1,200 s each on 16 vCPUs (AMD EPYC, Intel Xeon).", "r²SCAN+rVV10 elastic constants in VASP, with no result: 903 s on 16 vCPUs (Intel Xeon)."]}